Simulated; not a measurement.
{"formula": "ZnBeSe2", "space_group": "I-42d", "property": "point defect", "of": {"defect": "Se on Zn's site"}, "method": {"name": "HSE06 supercell at one k-point, with the atoms held where r²SCAN left them after a search in PBEsol, and corrected for its size", "program": "VASP 6.6.1, with our DFT code for the band gap and the permittivities, and pydefect 0.10.1 for the correction", "known_error": "This sort of defect wasn't checked systematically, but donors' levels deeper than 0.1 eV were 0.3 eV from measured ones on average, and anion vacancies' 0.5 eV."}, "notes": ["Charges from +4 to −2 were calculated, in a supercell of 48 atoms whose images lie 10.1 Å apart. There, at one mean-value k-point, away from Γ, VASP relaxed 26 defect structures with PBEsol, and then, with r²SCAN, the best at each charge that the defect held. A relaxation stops, often at its first step in the second functional, once it is predicted to gain under 4 meV more in the first or 8 meV in the second, and that gain is counted. One that runs out of steps may have up to 50 meV left. The size correction (after Kumagai and Oba) uses a static permittivity of 8.6 to 8.7 by axis.", "Only the nearest neighbours are listed, so longer bonds may be left out.", "The remaining notes are on the crystal's structure and ground state.", "The gap in r²SCAN is typically 20 to 30% too narrow, by our tests."], "caution": "Some of these results are doubtful; see the notes after them.", "structure": {"cell": {"a": 5.434, "c": 10.711}, "sites": [["Zn", "4a", 0, 0, 0], ["Be", "4b", 0, 0, 0.5], ["Se", "8d", 0.2815, 0.25, 0.125]], "relaxed_in": "r²SCAN", "starting_structure": "a calculated one, made by putting other elements into a structure from the Materials Project or the Crystallography Open Database and relaxing it with the learned potential PET-OMat"}, "values": {"host_band_gap_eV": 3.61, "stable_charges": [2, 1, 0, -1, -2], "transition_levels": [{"charges": "+2/+1", "above_valence_band_eV": 0.16, "below_conduction_band_eV": 3.45}, {"charges": "+1/0", "above_valence_band_eV": 0.69, "below_conduction_band_eV": 2.92}, {"charges": "0/-1", "above_valence_band_eV": 2.1, "below_conduction_band_eV": 1.51}, {"charges": "-1/-2", "above_valence_band_eV": 2.43, "below_conduction_band_eV": 1.18}]}, "ground_state": {"method": "r²SCAN", "program": "our DFT code", "energy_above_hull_meV_per_atom": 10, "magnetic_order": "none"}, "notes_on_the_results": {"notes": ["VASP then ran HSE06 on five of the defect's structures and on the perfect cell, with the atoms held. Those are the states that were stable in r²SCAN or might become so, and the hybrid hasn't tested any other charge. The valence-band top is the perfect cell's highest level, moved by r²SCAN's step from its k-point to the true top, and the gap of 3.6 eV is HSE06's by our DFT code.", "As the Fermi level rises through the gap, the defect's charge goes from +2 to +1, then 0, then −1, then −2. (+2/+1) lies 0.16 eV above the valence-band top and 3.45 eV below the conduction-band bottom. (+1/0) lies 0.69 eV above the valence-band top and 2.92 eV below the conduction-band bottom. (0/−1) lies 2.10 eV above the valence-band top and 1.51 eV below the conduction-band bottom. (−1/−2) lies 2.43 eV above the valence-band top and 1.18 eV below the conduction-band bottom.", "Counting from the valence-band top, the study from r²SCAN's energies, in the same gap, has (+2/+1) at 0.21 eV; (+1/0) at 0.78 eV; (0/−1) at 2.08 eV; (−1/−2) at 2.45 eV.", "At a charge of +2, it has 4 Se at 2.57 to 2.63 Å, where Zn had 4 Se at 2.45 Å. At a charge of +1, with one unpaired electron and 85% of the atoms' spin on two Se, it has 4 Se at 2.51 to 3.00 Å, where Zn had 4 Se at 2.45 Å, and lies 0.5 Å off the site. At a charge of 0, it has 3 Se at 2.49 to 2.57 Å, where Zn had 4 Se at 2.45 Å (of which 1 Se is now 3.29 Å away), and lies 0.8 Å off the site. At a charge of −1, with one unpaired electron and 59% of the atoms' spin on one Se, it has 3 Se at 2.51 to 2.94 Å and 1 Zn at 3.03 Å, where Zn had 4 Se at 2.45 Å (of which 1 Se is now 3.32 Å away), and lies 1.0 Å off the site. At a charge of −2, it has 2 Se at 2.44 to 2.63 Å, 1 Zn at 2.53 Å and 1 Be at 2.96 Å, where Zn had 4 Se at 2.45 Å (of which 2 Se are now 3.31 Å away), and lies 1.2 Å off the site, and one Se atom has moved 0.8 Å away from the defect's site.", "That near the valence-band top, and at so high a charge, (+2/+1) may not lie in the gap at all, given the error of the correction for the cell's size.", "HSE06 often makes so wide a gap too narrow, by a few tenths of an eV or, in the widest, by over 2 eV, so levels may lie further from one edge or both than is given, and one just inside the true gap may be missed."]}, "run_times": {"this_property": ["Our DFT code, r²SCAN single point (8 atoms, 75 k-points): 7 s on 4 vCPUs (AMD EPYC).", "Our DFT code, HSE06 single point with band energies (8 atoms, 32 k-points, bands at 1 k-point): 26 s on 16 vCPUs (AMD EPYC).", "Our DFT code, r²SCAN single point with band energies (8 atoms, 147 k-points, bands at 4 k-points): 8 s on 4 vCPUs (AMD EPYC).", "Our DFT code, r²SCAN DFPT Γ-point phonons, permittivity and Born charges with their ground state (8 atoms, 75 k-points, further k-points of its own for the field's response): 17 s on 16 vCPUs (AMD EPYC).", "pydefect, finite-size charge corrections, 29 runs: 2 to 3 s each on 4 vCPUs, summing to 71 s.", "Its runs, timed or not, include those on the perfect crystal, and the semilocal search for the defect's structures."]}}